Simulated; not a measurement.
{"property": "binding energies and charge levels of a defect pair", "host": "zinc-blende GaSb", "formula": "GaSb", "space_group": "F-43m", "defect": "Ga on a site of Sb next to an interstitial H", "symbol": "Ga_Sb–H_i", "method": "The defects' values and the gaps are calculated by DFT, and not measured. The main ones are the hybrid HSE06's, with r²SCAN's beside them where those were obtained. The program is the DFT code, a plane-wave PAW code, at 420 eV, with one mean-value k-point in each supercell. In every functional the cell is held at r²SCAN's lattice, and the host's sites and the distances between them are r²SCAN's. At each charge r²SCAN relaxed many starts in the small cell (sites, bonds made or broken, spins and random moves), and the best of those in the main cell. HSE06 then relaxed the best few at the charges that might be stable, with further starts where a carrier might settle on one atom. In the main cell the lowest states' energies add r²SCAN's change from that k-point to a 2×2×2 mesh. Charged cells have Kumagai and Oba's correction (Phys. Rev. B 89, 195205), by our own code, with the static permittivity. Band edges are the perfect crystal's in the same functional, a hybrid's from a coarse mesh plus r²SCAN's change to a fine one, and they aren't shifted to the measured gap. As a check of the size, r²SCAN's lowest structures were relaxed again in the large cell. There is no spin–orbit coupling, dispersion term or vibrational energy. Each run's spin is collinear and fixed. Open shells with no net spin were tried only on dangling bonds in a covalent crystal, or where some moments had turned over by themselves. Holes on separate anions were mostly tried only with parallel spins, so their net spin is undecided.", "known_error": "Against 60 measured levels of pairs, most of them in Si and none a deep one in an oxide, this method's HSE06 missed by 0.09 eV on average and by at most 0.42, so close levels or spins may be in the wrong order, and 14 of the 60 came out metastable or at or beyond a band's edge. Against 18 measured binding energies HSE06 missed by 0.21 eV on average and by at most 0.74, nearly always binding too strongly. Other functionals' values weren't checked against measurements. Levels in wide-gap oxides and nitrides are probably less sure, since they move with the share of exact exchange. The large cell moved about 95% of r²SCAN's levels and bindings by 0.09 eV or less, though it tends to move a layered host's further. Searching 61 defects again, with three times the random moves, found a lower state in HSE06 for 5 of them, by 0.2 to 0.5 eV, and at 7 of 183 stable charges.", "definitions": "The two parts are nearest neighbours of their kinds of site, and an interstitial lies beside its partner or on an atom beside it. A binding energy is the separate parts' energy less the pair's, so it's positive where they attract. At a fixed charge the parts share it in the cheapest way that their counted states allow, which may leave a hole (h⁺) or an electron (e⁻) to the crystal. At a given Fermi level each has its own stable charge, and electrons come and go at that level. A neutral defect is the lowest of its neutral state and its charged ones with their carriers given to the crystal, at the band's edge or self-trapped. Each charge has the lowest sites, shape and spin that were found for it, so a level may join states on unlike sites. Levels are thermodynamic. Stable charges, structures and unlabelled values are HSE06's. A level at or just beyond an edge is of a localised state, and may lie inside the real gap, above all where HSE06's is too narrow. Another functional's values are for the same charges, from its own valence band, and may lie outside its own gap. They're left out where no such state was obtained in it, or its lowest isn't counted. A state isn't counted if a carrier has over 30% of its weight spread on the far half of the atoms, so shallow, hydrogen-like levels are missing, and such a donor or acceptor shows as charged across the gap. Nor is one in which the host breaks down at an extreme charge, by joining its anions with more holes than the parts bring or by further atoms leaving their sites, though most that have a milder charge's shape do count, as do most pairs with v_O at +2. Such states weren't searched in full. A state's energy is its cell's less the perfect cell's, with its electrons exchanged at the valence band's top and no reservoir for its atoms. Its nearest atoms are in Å from its middle. An atom's moment is the spin in its share of the cell, which can be a neighbour's dangling bond's. A small v is a vacancy.", "notes_with_values_in_HSE06_unless_they_name_another_method": ["Some of these results are doubtful; see the notes after them."], "band_gap_eV": {"HSE06": 0.76, "r2SCAN": 0.41}, "binding_energies": {"at_fixed_charge": [{"reaction": "Ga_Sb(-2) + H_i(+1) → Ga_Sb–H_i(-1)", "binding_eV": {"HSE06": 1.41, "r2SCAN": 1.37, "r2SCAN_in_the_large_cell": 1.37}}], "by_fermi_level_in_HSE06": [{"fermi_level": "the valence band's top", "reaction": "Ga_Sb(0) + H_i(+1) + 2 e⁻ → Ga_Sb–H_i(-1)", "binding_eV": {"HSE06": 1.1}}, {"fermi_level": "mid-gap", "reaction": "Ga_Sb(-2) + H_i(+1) → Ga_Sb–H_i(-1)", "binding_eV": {"HSE06": 1.41}}, {"fermi_level": "the conduction band's bottom", "reaction": "Ga_Sb(-2) + H_i(-1) → Ga_Sb–H_i(-1) + 2 e⁻", "binding_eV": {"HSE06": 0.87}}], "between_neutral_defects_in_HSE06": {"binding_eV": {"HSE06": 1.85}, "with_their_carriers_in_the_crystal": ["Ga_Sb–H_i(-1)", "H_i(+1)"]}}, "stable_charges_in_HSE06": [-1], "charge_transition_levels": [], "parts_alone": {"Ga_Sb": {"stable_charges_in_HSE06": [0, -1, -2], "charge_transition_levels": [{"transition": "(0/-1)", "above_valence_band_eV": {"HSE06": 0.09}, "below_conduction_band_in_HSE06_eV": 0.67}, {"transition": "(-1/-2)", "above_valence_band_eV": {"HSE06": 0.23}, "below_conduction_band_in_HSE06_eV": 0.53}]}, "H_i": {"stable_charges_in_HSE06": [1, -1], "charge_transition_levels": [{"transition": "(+1/-1)", "above_valence_band_eV": {"HSE06": 0.49, "r2SCAN": 0.3, "r2SCAN_in_the_large_cell": 0.31}, "below_conduction_band_in_HSE06_eV": 0.27}], "levels_of_metastable_charges_between": [{"transition": "(0/-1)", "above_valence_band_eV": {"HSE06": 0.17, "r2SCAN": 0.05, "r2SCAN_in_the_large_cell": 0.05}, "below_conduction_band_in_HSE06_eV": 0.59}]}}, "states": [{"method": "HSE06, with r²SCAN's change to the finer mesh in its energy", "charge": -1, "stable_for_fermi_levels_eV": [0.0, 0.76], "net_spin_μB": 0, "structure": "One H lies between the sites, with 2 Ga at 1.62 to 1.71 Å. One Ga lies 0.37 Å from a 4-fold site of Sb, with 1 H at 1.71 Å and 3 Ga at 2.43 Å. Those two atoms are 1.71 Å apart.", "energy_eV": {"HSE06": 2690.975}, "of_which_Kumagai_Oba_correction_eV": 0.09, "nearest_atoms": ["H -0.48 -0.52 -0.48", "Ga 0.48 0.52 0.48", "Ga -1.44 -1.41 -1.44", "Ga 1.74 1.77 -1.18", "Ga -1.18 1.77 1.74", "Ga 1.74 -1.14 1.74", "Sb 0.29 -2.81 -2.84", "Sb -2.84 -2.81 0.29", "Sb -2.84 0.32 -2.84"]}], "search": {"charges_tried": [-3, -2, -1, 0, 1], "r2SCAN_relaxations_in_the_small_cell": 266, "r2SCAN_relaxations_in_the_main_cell": 23, "HSE06_relaxations": 1}, "host_crystal": {"lattice": "relaxed in r²SCAN", "primitive_cell_Å": ["3.0663 -3.0663 0.0000", "-3.0662 0.0000 -3.0659", "3.0663 3.0663 0.0000"], "atoms_Å": ["Ga 3.0663 3.0663 0.0000", "Sb 1.5332 -1.5332 -1.5330"], "static_permittivity_in_r2SCAN_xx_yy_zz": [16.8, 16.8, 16.8], "supercells": {"small": {"atoms": 64, "nearest_image_Å": 12.3}, "main": {"atoms": 216, "nearest_image_Å": 18.4, "matrix": [[3, 6, 3], [3, 0, 3], [3, 0, -3]], "k_point": [0.23, -0.23, -0.25]}, "large": {"atoms": 384, "nearest_image_Å": 24.5}}}, "notes_on_the_results": {"notes_with_values_in_HSE06_unless_they_name_another_method": ["Ga_Sb(0) has another spin within 0.1 eV, so its spin is undecided.", "Ga_Sb(0) is at one k-point alone, with no change to the finer mesh.", "Ga_Sb(-1) is at one k-point alone, with no change to the finer mesh.", "H_i(-1) has more of the host's atoms off their sites than at +1, so its further carriers may be held by the rearranged host as much as by the defect."]}, "run_times": ["search of many r²SCAN relaxations, four at a time, in the small cell, 9 runs (64 to 65 atoms): 1,508 to 3,390 s each on 16 vCPUs (AMD EPYC).", "r²SCAN relaxation, in the main cell, 24 runs: 6 to 19 s each on one H100.", "HSE06 band edges, in the primitive cell (2 atoms): 10 s on 32 vCPUs (AMD EPYC).", "r²SCAN band edges, in the primitive cell, 2 runs (2 atoms): 6 to 26 s each on 32 vCPUs (AMD EPYC).", "HSE06 relaxation, in the main cell, 2 runs: 19 to 23 s each on one H100.", "r²SCAN single point, in the main cell on 2×2×2 k-points, 9 runs: 12 to 25 s each on one H100.", "r²SCAN single point, in the main cell: 5 s on one H100.", "r²SCAN relaxation, in the large cell, 2 runs: 14 to 19 s each on one H100."]}